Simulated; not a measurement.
{"reaction": "CuH → Cu + H", "what": "Loss of H from copper monohydride as a radical, in the gas", "about": "Each species is calculated as one uncharged molecule in vacuum, in its lowest form found, whatever its form in a real solid, liquid or vapour. Molecules are chosen to fill series, and some have never been made.", "series": ["Loss of H from MH as a radical, in the gas", "Loss of X from CuX as a radical, in the gas"], "method": {"program": "The DFT code, in Gaussian basis sets, with all electrons and scalar relativity (X2C).", "structures": "Shapes, conformers and spins were searched with the learned potential OrbMol-v2. The lowest few of each spin were then relaxed in PBE0-D3(BJ), which also gave the harmonic vibrations. That used x2c-TZVPPall on C and H, and the energies' basis on other atoms.", "energies": "Single points on those structures, each with a search for lower electronic states, in x2c-TZVPPall (quadruple zeta from K on) with added diffuse functions, and with no counterpoise correction. Open shells are unrestricted, and so is a singlet where that lowers it. Each species has the spin that is lowest in ωB97M-V, which is the main method. ωB97M(2) is a double hybrid. Its second-order term can fail badly for a partly filled d shell, above all in the first row.", "CCSD(T)": "On restricted Hartree–Fock orbitals, in x2c-TZVPPall, plus MP2's change on going to x2c-QZVPPall with added diffuse functions. Hf to Hg instead have cc-pwCVTZ-PP and cc-pwCVQZ-PP, with core potentials. The valence is correlated, with any shells just under it, and the rest is frozen. It isn't extrapolated to a complete basis. Where CCSD(T)'s reference wasn't Hartree–Fock's lowest determinant, both runs of MP2 kept that reference, by maximum overlap. ", "thermal_terms": "An ideal gas at 1 bar, of rigid rotors with PBE0-D3(BJ)'s unscaled harmonic vibrations. The entropy of modes under about 100 cm⁻¹ is damped by Grimme's formula. Only one conformer counts, so entropies and free energies of floppy molecules are rough. All the methods share these terms, and the spin–orbit shift.", "charges_and_bond_orders": "Intrinsic charges and spin populations come from the DFT code's own form of intrinsic atomic orbitals, and bond orders are Wiberg–Mayer indices in similar orbitals.", "spin_orbit_coupling": "Only degenerate radicals' first-order lowering is counted, from their PBE0 orbitals, or for a free atom from the DFT code's built-in PBE atom."}, "check_against_measurements": "This reaction counts as unchecked, as the check had too few cases like it. On 30 measured transition metals' bond enthalpies (nearly all to F, Cl or methyl, and none of them to Zr or Hf), ωB97M-V is off by a mean of 18 kJ/mol (4.8%), and passes the marks that were set beforehand.", "check_of_the_search": "Of 139 random reactions that were searched again, with 2.5 times the effort and other random starts, 0 of 263 species and 2 of 32 saddles came out over 4 kJ/mol lower. The largest fall in a barrier was 41 kJ/mol (13%). The reaction enthalpies moved by a mean of 0.1 kJ/mol (0.04%). That leaves out 1 whose repeat hadn't ended.", "doubts": ["Some of these results are doubtful; see the notes after them."], "products_less_reactants": {"enthalpy_at_298_K_kJ_per_mol": {"ωB97M-V": 274.6, "PBE0-D3(BJ)": 253.1, "r²SCAN-D4": 278.2, "ωB97M(2)": 271.2, "CCSD(T)": 277.0}, "agreement": "The 5 values agree on its sign. They span 25 kJ/mol, or 9% of ωB97M-V's.", "its_parts_kJ_per_mol": {"ωB97M-V electronic energy": 282.6, "spin–orbit shift": 0.0, "PBE0-D3(BJ) zero-point energy": -11.7, "heating to 298 K": 3.7}, "PBE0-D3(BJ)_entropy_at_298_K_J_per_mol_K": 85, "ωB97M-V_Gibbs_energy_at_1_bar_kJ_per_mol": {"298 K": 249, "500 K": 232, "700 K": 213}, "D3(BJ)_dispersion's_part_of_PBE0's_value_kJ_per_mol": 0.8}, "the_broken_bond_in_PBE0-D3(BJ)": {"ligand": "H", "distances_Å": {"Cu–H": 1.461}, "bond_order": 0.94, "relaxed_force_constant_N_per_m": 223, "ligand's_intrinsic_charge_e": -0.25, "ligand's_Bader_charge_e": -0.21, "electronic_energy_to_part_the_unrelaxed_fragments_kJ_per_mol": 261, "their_relaxation_afterwards_kJ_per_mol": {"the rest": 0, "the ligand": 0}}, "ceilings_on_the_rate": {"method": "A rough ceiling, as no path was searched: the equilibrium constant, times the rate at which the two products would rejoin if every collision of hard spheres 5 Å across did so, and at most kT/h. A barrier to rejoining, a change of spin or the need to line up makes the real rate lower, perhaps by powers of ten. It's the forward rate alone, in the high-pressure limit, so a small molecule at a reactor's pressure can be far slower, and a surface far faster. The rates aren't checked against measurements, and an error of 10 kJ/mol changes one 8-fold at 300 °C. The methods share their entropies, whose error can be tenfold too, and isn't in the spread.", "200 °C": {"log10_of_the_rate_per_s": {"ωB97M-V": -15.2, "PBE0-D3(BJ)": -12.9, "r²SCAN-D4": -15.6, "ωB97M(2)": -14.9, "CCSD(T)": -15.5}, "spread_across_methods_in_powers_of_ten": 2.8, "in_ωB97M-V": {"set_by": "the products' parting", "ΔH_kJ_per_mol": 277, "log10_of_the_prefactor_of_exp(−ΔH/RT)_per_s": 15.3}}, "300 °C": {"log10_of_the_rate_per_s": {"ωB97M-V": -9.9, "PBE0-D3(BJ)": -8.0, "r²SCAN-D4": -10.3, "ωB97M(2)": -9.6, "CCSD(T)": -10.2}, "spread_across_methods_in_powers_of_ten": 2.3, "in_ωB97M-V": {"set_by": "the products' parting", "ΔH_kJ_per_mol": 278, "log10_of_the_prefactor_of_exp(−ΔH/RT)_per_s": 15.4}}, "400 °C": {"log10_of_the_rate_per_s": {"ωB97M-V": -6.2, "PBE0-D3(BJ)": -4.5, "r²SCAN-D4": -6.5, "ωB97M(2)": -5.9, "CCSD(T)": -6.4}, "spread_across_methods_in_powers_of_ten": 1.9, "in_ωB97M-V": {"set_by": "the products' parting", "ΔH_kJ_per_mol": 279, "log10_of_the_prefactor_of_exp(−ΔH/RT)_per_s": 15.4}}}, "species": [{"species": "CuH", "name": "copper monohydride", "formula": "HCu", "spin": "singlet", "spins_tried": ["singlet", "triplet"], "starts_relaxed": {"by the learned potential": 14, "by DFT, until clearly higher": 2}, "in_PBE0-D3(BJ)": {"bonds_to_the_centre": [{"ligand": "H", "count": 1, "distances_Å": {"Cu–H": 1.461}, "bond_order": 0.94, "relaxed_force_constant_N_per_m": 223, "ligand's_intrinsic_charge_e": -0.25}], "centre's_charge_e": {"intrinsic": 0.25, "Bader": 0.21}, "dipole_moment_D": 2.61, "highest_filled_level_eV": -6.66, "orbital_gap_eV": 4.7, "zero_point_energy_kJ_per_mol": 11.7, "entropy_at_298_K_J_per_mol_K": 196, "strongest_harmonic_infrared_bands_[cm⁻¹,km/mol]": [[1954, 57]], "atoms_Å": "Cu 0.000 0.000 0.000; H -1.442 0.007 -0.235"}}, {"species": "Cu", "name": "copper atom", "formula": "Cu", "spin": "doublet", "⟨S²⟩_in_ωB97M-V": 0.75, "in_PBE0-D3(BJ)": {"centre's_intrinsic_spin_population": 1.0, "dipole_moment_D": 0.0, "highest_filled_level_eV": -5.53, "orbital_gap_eV": 2.73, "zero_point_energy_kJ_per_mol": 0.0, "entropy_at_298_K_J_per_mol_K": 166, "atoms_Å": "Cu 0.000 0.000 0.000"}}, {"species": "H", "name": "hydrogen atom", "formula": "H", "smiles": "[H]", "spin": "doublet", "⟨S²⟩_in_ωB97M-V": 0.75}], "notes_on_the_results": {"doubts": ["The DFT code warned of Cu in CCSD(T) (reference not lowest), so that method's value is less sure."]}, "run_times": ["search over shapes, conformers and spins, with the learned potential OrbMol-v2 (2 atoms): 13 s on 4 vCPUs (AMD EPYC).", "PBE0-D3(BJ) relaxations and vibrations, in the DFT code, 3 runs (1 to 2 atoms): 4 to 21 s each on 4 vCPUs (AMD EPYC, Intel Xeon).", "single points in four functionals, with PBE0's charges and bond orders, in the DFT code, 3 runs (1 to 2 atoms): 7 to 40 s each on 4 vCPUs (AMD EPYC, Intel Xeon).", "CCSD(T) in a triple-zeta basis, and MP2 in a quadruple-zeta one, in the DFT code, 4 runs (1 to 2 atoms): 2 to 10 s each on 4 vCPUs (AMD EPYC).", "PBE0-D3(BJ) single points of the two unrelaxed fragments, in the DFT code (1 atoms): 4 s on 4 vCPUs (AMD EPYC)."]}